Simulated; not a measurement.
{"formula": "NiCo2AsO6", "space_group": "R3", "property": "band gap", "method": {"name": "HSE06, without phonons or spin–orbit coupling", "program": "dft", "known_error": "In our tests on 44 magnetic insulators of 3d metals, HSE06 missed the measured gap, mostly an edge of absorption, by 0.7 eV on average, and was usually too wide."}, "notes": ["Whether the gap is direct is judged in the zone of the magnetic cell, which is twice as large as the crystal's primitive cell and folds its bands.", "Excitations within a partly filled d shell can absorb light far below this gap.", "The remaining notes are on the crystal's structure and ground state.", "r²SCAN+U can choose the wrong magnetic order, or give one to a crystal that really has none."], "structure": {"cell": {"a": 4.903, "c": 13.697}, "sites": [["Ni", "3a", 0, 0, 0], ["Co", "3a", 0, 0, 0.1985], ["Co", "3a", 0, 0, 0.721], ["As", "3a", 0, 0, 0.5173], ["O", "9b", 0.006, 0.375, 0.7815], ["O", "9b", 0.0401, 0.6813, 0.2666]], "relaxed_in": "r²SCAN+U (U = 2.4 eV on Ni and 2.3 eV on Co)", "starting_structure": "a calculated one from the Alexandria database"}, "values": {"band_gap_eV": 4.0, "gap_type": "direct", "least_direct_gap_eV": 4.0, "sizes_of_the_largest_moments_within_atomic_spheres_μB": {"Co": 2.58, "Ni": 1.7}}, "ground_state": {"method": "r²SCAN+U", "program": "dft", "energy_above_hull_meV_per_atom": 41, "band_gap_eV": 2.84, "magnetic_order": "antiferromagnetic"}, "run_times": {"this_property": ["HSE06 single point with band energies (20 atoms, 49 k-points, bands at 7 k-points, spin-polarised): 1.8 min on 16 vCPUs (AMD EPYC)."]}}